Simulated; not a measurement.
{"property": "capture of carriers at a defect's level", "host": "α-Al₂O₃", "formula": "Al2O3", "space_group": "R-3c", "defect": "La on a site of Al next to a vacancy of O", "symbol": "La_Al–v_O", "level": "(-1/-2)", "series": ["Capture at the levels of La_Al–v_O in α-Al₂O₃", "Capture at the (-1/-2) level of La_Al in α-Al₂O₃, alone and with a neighbouring defect", "Capture at the (-1/-2) level of v_O in α-Al₂O₃, alone and with a neighbouring defect"], "method": "Every value is calculated by DFT, and not measured, in our plane-wave PAW DFT code. Each is under its method's name: the screened hybrid HSE06; DD-r²SCAN, which is r²SCAN with a share of 1/ε∞ = 0.322 of unscreened exact exchange; the middle-range hybrid HISS; or plain r²SCAN, whose gap is too narrow. The cell has 190 sites, on r²SCAN's lattice, with one mean-value k-point and smooth cutoffs centred on 510 eV (HSE06 and HISS) and 540 eV (DD-r²SCAN and r²SCAN). Each charge's start came from a search of many sites, shapes and spins in r²SCAN and HSE06, on an earlier build. HSE06 relaxed those starts. To find two states that a downhill path joins, one charge's structure is then given the other charge and relaxed. Each method relaxed both states at those spins, and followed each along the line through the minima, with closed shells kept unpolarised. Lower electronic states were searched for at both minima's structures, and not at the other points. The points take a looser SCF tolerance than the default, which moved a test's energy by under 0.2 meV. Where the carrier leaves its orbital on the defect, the difference of the two curves is extended as a straight line. Levels have Kumagai and Oba's correction (Phys. Rev. B 89, 195205), and count from that method's own band edges. The ions beyond the cell are added, as a second vibration that a point charge displaces, to the relaxation energies, Huang–Rhys factors, light, barriers and cross-sections. Cross-sections follow Alkauskas, Yan and Van de Walle (Phys. Rev. B 90, 075202), on each method's anharmonic curves. All take HSE06's electron–phonon coupling with the bands within 26 meV of the edge, uncorrected for the cell's charge, and a point charge's Sommerfeld factor at HSE06's harmonic mean mass. That analysis is by our own code. There is no spin–orbit coupling, dispersion term, vibrational entropy or narrowing of the gap by vibrations.", "lab_check": {"result": "This kind missed most of the marks that were set before it was compared with measurements. Only its levels passed. The figures are HSE06's, mostly for Si, Ge and GaN, and no gate oxide or silicon nitride was checked.", "levels": "Passed in HSE06 and DD-r²SCAN, and missed in the other two. 55 of 57 were found, and missed by 0.13 eV on average (10% of the gap), and by up to 0.67. DD-r²SCAN's missed by 0.13, HISS's by 0.18 and r²SCAN's by 0.28. Differences within a host missed by 0.14 eV, which is 90% of their mean size, though those over 0.2 eV had the right sign in 93% of pairs. The only three in oxides (Ga₂O₃ and ZnO) were all about 0.4 eV too shallow (34 to 71% of their depth). HSE06's gaps of GaN and AlN are 8% too narrow, and the other hybrids' 5 to 16% too wide. Oxides' gaps may be further off.", "relaxation_energies": "Missed. 20 were too large by 0.17 eV on average (53% of the measured mean), as an offset and not a factor, and the other hybrids' were larger still. In GaN about 0.07 eV of that comes from how the measured ones are defined. Changes within a host were good to 28%, and those over 0.1 eV had the right sign in 96% of pairs. Ten phonon energies were 37% too low, largely as they leave out the ions beyond the cell.", "light": "Missed. All 16 energies were too low, by 0.45 eV on average (17%; DD-r²SCAN's missed by 12% and HISS's by 11%) and by up to 1.3 in ZnO, though changes over 0.2 eV within a host all had the right sign. Ten widths in GaN were within 11% on average, but their order was unreliable.", "cross_sections": "Missed badly. 30 of 44 got a value. The 16 that release under three times their relaxation energy were off by a median factor of 10, and by up to 10⁵. The other 14 were off by a median factor of about 6,000, and by up to 10¹⁰ or more, nearly all too low, as were all 7 at attractive centres.", "barriers": "Missed. The cross-sections' own had a value for only 11, which missed by 0.02 eV on average, or as much as their size. Of the 16 classical barriers on the curves, 8 were under 0.1 eV, and the rest were 0.12 to 2.3 eV. So a high barrier or a small cross-section here doesn't show that the real capture is slow."}, "known_error": "A random sample, of 69 levels of 25 defects, was repeated in HSE06 in a cell about twice as large, at one k-point. In gaps over 2 eV the levels moved by 0.3% of the gap on average, the relaxation energies by 1.5% of their mean and the barriers by 5% of theirs. In narrower gaps those were 1.3%, 7% and 27%, the last mostly in a few cases. Cross-sections typically moved under twofold, but at worst by over 10⁵ (in Ge). By the later, fuller set of those repeats, about one in nine distances between the minima, and one in seven Huang–Rhys factors, moved by 10% or more. Searching 26 crossings in all coordinates changed their barriers by about 20% of their mean, and lowered 5 by over 0.1 eV. In a small cell, VASP's HSE06 repeated 172 sums of the two relaxation energies to 0.3% of their mean in the wider gaps, and to 0.5% in the narrower. In one more it ended in another electronic state, and was 55% higher. A barrier that rests on an extended curve is rough. Searching 61 defects again, with three times the random moves, found a lower state at 7 of their 183 stable charges (4%).", "definitions": "Q is the mass-weighted distance along the straight line from the higher charge's minimum (x = 0) to the lower's (x = 1). A charge's relaxation energy is its energy at the other's structure above its own minimum. Its phonon energy is from the cell's curvature along Q about that minimum, and its Huang–Rhys factor counts the phonons in its relaxation. A barrier on the curves is the least classical energy at which the two states meet, with the carrier at its band's edge. Tunnelling or a crossing off the line can make a real activation energy far lower, and a repulsive centre's field adds to it. Marcus's is (released − λ)²/4λ, for the mean relaxation energy λ, where the two are within twofold. A capture is inverted if it releases more than the final charge's relaxation energy. Light's energies are vertical ones, between the level and that band's edge. They're given where they lie in the gap and both charges keep the carrier on the defect, and don't show that it glows. A width is at half height, for a Gaussian. It takes one vibration along the line for all those in the cell, and so is narrower than they would give wherever soft and stiff ones both take part. A cross-section is for direct capture by many phonons alone, into one final structure, and is the coefficient over √(3kT/m), with the density-of-states mass. It leaves out capture through excited or hydrogen-like states, other vibrations, Auger capture and light, so a real one can be far larger. The carrier is taken to be in its band, though many oxides trap holes by themselves. A host's atom between the sites, with an empty site beside it, has sometimes just swung aside by about 1 Å, with its bonds whole. A small v is a vacancy.", "notes_with_values_in_HSE06_unless_they_name_another_method": ["Some of these results are doubtful; see the notes after them."], "band_gap_eV": {"HSE06": 8.11, "DD-r²SCAN": 10.15, "HISS": 9.45, "r²SCAN": 7.15}, "level_above_valence_band_eV": {"HSE06": 7.91, "DD-r²SCAN": 9.2, "HISS": 8.72, "r²SCAN": 7.26}, "distance_between_the_minima_u½Å": {"HSE06": 1.67, "DD-r²SCAN": 1.83, "HISS": 1.77, "r²SCAN": 1.61}, "longest_move_of_an_atom_Å": {"HSE06": 0.15, "DD-r²SCAN": 0.17, "HISS": 0.16, "r²SCAN": 0.13}, "part_of_each_relaxation_energy_from_ions_beyond_the_cell_eV": 0.39, "states": [{"charge": -1, "net_spin_μB": 1, "structure_in_HSE06": "One La lies 0.61 Å from a 6-fold site of Al, with 9 O at 2.21 to 3.03 Å and 2 Al at 2.76 to 2.85 Å. A 4-fold site of O is empty, 1.40 Å from the La.", "relaxation_energy_eV": {"HSE06": 1.17, "DD-r²SCAN": 1.24, "HISS": 1.23, "r²SCAN": 1.14}, "phonon_energy_meV": {"HSE06": 50, "DD-r²SCAN": 48, "HISS": 49, "r²SCAN": 50}, "Huang_Rhys_factor": {"HSE06": 19.0, "DD-r²SCAN": 21.0, "HISS": 21.0, "r²SCAN": 18.0}}, {"charge": -2, "net_spin_μB": 0, "structure_in_HSE06": "One La lies 0.64 Å from a 6-fold site of Al, with 8 O at 2.23 to 3.03 Å and 3 Al at 2.66 to 2.87 Å. A 4-fold site of O is empty, 1.35 Å from the La.", "relaxation_energy_eV": {"HSE06": 1.11, "DD-r²SCAN": 1.18, "HISS": 1.18, "r²SCAN": 1.05}, "phonon_energy_meV": {"HSE06": 47, "DD-r²SCAN": 44, "HISS": 46, "r²SCAN": 47}, "Huang_Rhys_factor": {"HSE06": 19.0, "DD-r²SCAN": 21.0, "HISS": 21.0, "r²SCAN": 17.0}}], "electron_capture": {"reaction": "La_Al–v_O(-1) + e⁻ → La_Al–v_O(-2)", "centre": "repulsive", "energy_released_eV": {"HSE06": 0.2, "DD-r²SCAN": 0.95, "HISS": 0.73, "r²SCAN": -0.11}, "barrier_on_the_curves_eV": {"DD-r²SCAN": 0.01, "HISS": 0.05}, "Marcus's_barrier_eV": {"HSE06": 0.19, "DD-r²SCAN": 0.01, "HISS": 0.05, "r²SCAN": 0.33}, "absorbed_light_that_frees_the_carrier_eV": {"HSE06": 1.37, "DD-r²SCAN": 2.19, "HISS": 1.96, "r²SCAN": 1.03}, "doubts_on_the_cross_section": "With the coupling at La_Al–v_O(-1) instead, HSE06 gives 3.1e-18 cm².", "direct_multiphonon_cross_section_at_300_K_cm²": {"HSE06": 1.6e-20, "DD-r²SCAN": 1.1e-17, "HISS": 3.5e-18, "r²SCAN": 3.8e-23}, "its_range_among_the_hybrids_in_decades": 2.8, "in_HSE06": {"coupling_eV_per_u½Å": 0.02, "coupling_taken_at": "La_Al–v_O(-2)", "Sommerfeld_factor_at_300_K": 0.011, "coefficient_at_300_K_cm³_per_s": 3.1e-13, "cross_section_cm²": {"150 K": 7.1e-22, "450 K": 1.1e-19}, "its_activation_energy_near_300_K_eV": 0.13}}, "hole_capture": {"reaction": "La_Al–v_O(-2) + h⁺ → La_Al–v_O(-1)", "centre": "attractive", "energy_released_eV": {"HSE06": 7.91, "DD-r²SCAN": 9.2, "HISS": 8.72, "r²SCAN": 7.26}, "barrier_on_the_curves_eV": {"HSE06": "over 2.5", "DD-r²SCAN": "over 2.5", "HISS": "over 2.5", "r²SCAN": "over 2.5"}, "Marcus's_barrier_eV": {"HSE06": "over 2.5", "DD-r²SCAN": "over 2.5", "HISS": "over 2.5", "r²SCAN": "over 2.5"}, "emitted_light_eV": {"HSE06": 6.75, "DD-r²SCAN": 7.96, "HISS": 7.48, "r²SCAN": 6.12}, "its_width_at_0_K_eV": {"HSE06": 0.66, "DD-r²SCAN": 0.67, "HISS": 0.67, "r²SCAN": 0.66}, "doubts_on_the_cross_section": "In HSE06 the capture releases over three times its relaxation energy, where one vibration gives far too little, and other routes usually take over. An attractive centre often captures much faster through its hydrogen-like states.", "direct_multiphonon_cross_section_at_300_K_cm²": {"HSE06": "under 1e-24", "DD-r²SCAN": "under 1e-24", "HISS": "under 1e-24", "r²SCAN": "under 1e-24"}, "in_HSE06": {"coupling_eV_per_u½Å": 0.016, "coupling_taken_at": "La_Al–v_O(-1)", "Sommerfeld_factor_at_300_K": 31.0}}, "agreement_between_methods": {"the_level_lies": {"in the gap's upper half": "HSE06, DD-r²SCAN and HISS", "outside the gap": "r²SCAN"}, "the_lower_barrier_on_the_curves_is": {"the electron's": "HSE06, DD-r²SCAN, HISS and r²SCAN"}, "the_electron's_capture_is": {"not inverted": "HSE06, DD-r²SCAN, HISS and r²SCAN"}, "the_hole's_capture_is": {"inverted": "HSE06, DD-r²SCAN, HISS and r²SCAN"}, "range_of_λ_among_the_hybrids_as_percent_of_its_mean": 6}, "atoms_in_HSE06": {"orbital_that_takes_the_carrier": "By Löwdin's projections at x = 0.5 and one k-point, which can make like atoms differ, it has 49% on La1 (mostly d), 20% on Al3 (mostly p) and 6% on Al1 (mostly s), and 1% on the half of the atoms that is furthest from the defect.", "bonds_and_near_distances_that_change_most_Å_from_-1_to_-2": ["Al3–O4 2.056 → 2.265", "Al3–O3 2.064 → 2.271", "Al2–O5 1.975 → 2.093", "Al3–La1 2.760 → 2.664", "Al2–La1 2.962 → 2.868", "O6–La1 2.946 → 3.034", "O8–La1 3.097 → 3.162", "O7–Al4 1.908 → 1.844", "Al1–Al2 2.613 → 2.550"], "shortest_distances_between_a_vacancy's_neighbours_Å": ["Al–Al 2.61 → 2.55 (2.79 in the perfect crystal)", "Al–Al 2.71 → 2.71 (2.65 in the perfect crystal)", "Al–La 2.76 → 2.66 (2.79 in the perfect crystal)", "Al–La 2.85 → 2.81 (3.22 in the perfect crystal)", "Al–La 2.96 → 2.87 (3.50 in the perfect crystal)", "Al–Al 3.55 → 3.53 (3.50 in the perfect crystal)"], "columns": "atom | place at x = 0, in Å from the defect's middle | move to x = 1, in Å | moments at x = 0 and 1, in μB | Bader charges likewise", "nearest_atoms": ["La1 | 0.32 -0.60 -0.15 | 0.02 0.06 0.00 | 0.39 0.00 | 1.52 1.26", "Al1 | -1.97 0.61 1.04 | 0.03 0.00 0.00 | 0.07 0.00 | 1.52 1.46", "Al2 | 0.27 1.90 1.43 | -0.03 0.01 -0.10 | 0.03 0.00 | 2.42 2.39", "Al3 | 0.39 1.92 -1.28 | -0.06 -0.09 -0.10 | 0.21 0.00 | 2.22 1.85", "O1 | 2.46 -1.00 0.19 | 0.03 -0.01 0.01 | 0.01 0.00 | -1.65 -1.67", "O2 | -0.71 -2.56 0.17 | -0.01 0.01 0.00 | 0.01 0.00 | -1.66 -1.68", "O3 | 1.88 1.82 0.14 | 0.07 0.01 0.07 | 0.02 0.00 | -1.73 -1.72", "O4 | -0.33 3.23 0.13 | -0.05 0.08 0.05 | 0.01 0.00 | -1.76 -1.76", "O5 | 1.32 0.45 2.25 | 0.04 -0.02 0.03 | 0.01 0.00 | -1.72 -1.72", "O6 | -1.23 -0.82 2.34 | -0.02 -0.04 0.07 | 0.03 0.00 | -1.73 -1.73", "O7 | -1.28 2.02 -2.06 | -0.05 0.04 -0.07 | 0.03 0.00 | -1.75 -1.77", "O8 | 1.14 -2.35 2.27 | 0.01 -0.02 0.02 | 0.01 0.00 | -1.72 -1.73", "Al4 | -1.98 3.25 -3.35 | -0.02 0.01 -0.02 | 0.00 0.00 | 2.58 2.58"]}, "curves_in_HSE06": {"columns": "x | Q in u½Å | the cell's energy in eV above its own minimum, of La_Al–v_O(-1) | of La_Al–v_O(-2). Brackets mark a point that the curve leaves out, as one charge's electrons are changing their state there or before it, and a dash one that wasn't obtained.", "points": ["-1.65 | -2.75 | 2.591 | –", "-1.24 | -2.07 | 1.420 | –", "-0.84 | -1.40 | 0.615 | (2.076)", "-0.42 | -0.70 | 0.148 | (1.373)", "0.00 | 0.00 | 0.000 | 0.712", "0.25 | 0.42 | 0.050 | 0.402", "0.50 | 0.83 | 0.198 | 0.179", "0.75 | 1.25 | 0.439 | 0.045", "1.00 | 1.67 | 0.771 | 0.000", "1.44 | 2.40 | 1.570 | 0.141", "1.91 | 3.18 | 2.712 | 0.602", "2.39 | 3.98 | 4.175 | 1.402", "2.89 | 4.81 | 6.029 | 2.601"]}, "host_crystal": {"primitive_cell_Å": ["-4.7596 0.0000 0.0000", "2.3798 -4.1219 0.0000", "-2.3798 1.3740 4.3321"], "supercell_matrix": [[-2, -3, -1], [0, 2, -1], [3, 0, -1]], "nearest_image_Å": 12.7, "means_over_directions_in_r²SCAN": {"optical_permittivity": 3.1, "static_permittivity": 10.1, "mean_longitudinal_optical_phonon_meV": 108}, "masses_of_one_band_and_valley_in_HSE06": {"electron": {"density_of_states": 0.38, "harmonic_mean": 0.38}, "hole": {"density_of_states": 2.1, "harmonic_mean": 0.9}}}, "notes_on_the_results": {"notes_with_values_in_HSE06_unless_they_name_another_method": ["In the search for starts La_Al–v_O(-2) had another spin within 0.1 eV, so its spin is undecided.", "In r²SCAN the search's lowest La_Al–v_O(-2) had a net spin of 2 μB, but that method's values here are at HSE06's spin.", "At the other charge's structure La_Al–v_O(-2) has a lower electronic state than the one whose values are given: by 0.09 eV in DD-r²SCAN (net spin 0 μB) and 0.10 eV in r²SCAN (net spin 2 μB).", "In r²SCAN the level lies outside the gap, so one of the two charges would give up its carrier to a band."]}, "run_times": ["HSE06 relaxation and search for lower electronic states in our DFT code, 3 runs (189 atoms): 22 to 23 s each on one H100.", "HSE06 in our DFT code: both charges' relaxations, the points of both curves, and the searches for lower electronic states (189 atoms): 164 s on one H100.", "HSE06 relaxation of the perfect supercell, and band edges in the primitive cell, in our DFT code (190 atoms): 22 s on one H200.", "HSE06 electron–phonon couplings with the band edges in our DFT code (189 atoms): 116 s on one H100.", "DD-r²SCAN in our DFT code: both charges' relaxations, the points of both curves, and the searches for lower electronic states (189 atoms): 270 s on one H100.", "DD-r²SCAN relaxation of the perfect supercell, and band edges in the primitive cell, in our DFT code (190 atoms): 14 s on one H200.", "HISS in our DFT code: both charges' relaxations, the points of both curves, and the searches for lower electronic states (189 atoms): 223 s on one H100.", "HISS relaxation of the perfect supercell, and band edges in the primitive cell, in our DFT code (190 atoms): 28 s on one H200.", "r²SCAN in our DFT code: both charges' relaxations, the points of both curves, and the searches for lower electronic states (189 atoms): 930 s on 32 vCPUs (AMD EPYC 9755).", "r²SCAN relaxation of the perfect supercell, and band edges in the primitive cell, in our DFT code (190 atoms): 12 s on 32 vCPUs (AMD EPYC)."]}